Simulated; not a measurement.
{"formula": "MgP4", "space_group": "P2_1/c", "property": "point defect", "of": {"defect": "C on P's site", "site": ["P", "4e", 0.2536, 0.206, 0.7536]}, "method": {"name": "HSE06 supercell at one k-point, with the atoms held where r²SCAN left them after a search in PBEsol, and corrected for its size", "program": "VASP 6.6.1, with our DFT code for the band gap and the permittivities, and pydefect 0.10.1 for the correction"}, "notes": ["Charges from +1 to −1 were calculated, in a supercell of 50 atoms whose images lie 9.8 Å apart. There, at one mean-value k-point, away from Γ, VASP relaxed nine defect structures with PBEsol, and then, with r²SCAN, the best at each charge that the defect held. A relaxation stops, often at its first step in the second functional, once it is predicted to gain under 4 meV more in the first or 8 meV in the second, and that gain is counted. One that runs out of steps may have up to 50 meV left. The size correction (after Kumagai and Oba) uses a static permittivity of 10.6 to 13.1 by axis. Of two sites it is on the one that is lowest at a charge of −1, by 0.08 eV in PBEsol. Its other charges were started only there, and on another site its levels may differ.", "Only the nearest neighbours are listed, so longer bonds may be left out.", "A shallow level's depth isn't the hybrid's own, since the model takes its mass and permittivity from the study in r²SCAN."], "caution": "Some of these results are doubtful; see the notes after them.", "structure": {"cell": {"a": 5.176, "b": 5.104, "c": 7.56, "beta": 98.76}, "sites": [["Mg", "2a", 0, 0, 0], ["P", "4e", 0.2536, 0.206, 0.7536], ["P", "4e", 0.3975, 0.6086, 0.0994]], "relaxed_in": "r²SCAN", "starting_structure": "a measured one from the Crystallography Open Database"}, "values": {"host_band_gap_eV": 1.2, "stable_charges": [0, -1], "transition_levels": [{"charges": "0/-1", "above_valence_band_eV": 0.04, "below_conduction_band_eV": 1.16, "kind": "shallow acceptor"}]}, "ground_state": {"method": "r²SCAN", "program": "our DFT code", "energy_above_hull_meV_per_atom": 0, "magnetic_order": "none"}, "notes_on_the_results": {"notes": ["VASP then ran HSE06 on two of the defect's structures and on the perfect cell, with the atoms held. Those are the states that were stable in r²SCAN or might become so, and the hybrid hasn't tested any other charge. The valence-band top is the perfect cell's highest level, moved by r²SCAN's step from its k-point to the true top, and the gap of 1.2 eV is HSE06's by our DFT code.", "As the Fermi level rises through the gap, the defect's charge goes from 0 to −1. (0/−1) is shallow: no deeper state of its hole was found, and a hydrogen-like model with a calculated band mass of 0.43 free-electron masses binds it by roughly 0.04 eV. No positive state was found to be stable in the gap.", "Counting from the valence-band top, the study from r²SCAN's energies, in the same gap, has (0/−1) shallow, about 0.04 eV from the valence-band top by a hydrogen-like model.", "At a charge of −1, it has 2 P at 1.78 Å and 2 Mg at 2.33 Å, where P had 2 P at 2.18 Å and 2 Mg at 2.62 to 2.65 Å.", "In HSE06 some of the charge is in a band at a charge of 0, so that state is left out.", "These further numbers aren't settled. A state at a charge of 0 isn't counted, since some of the charge is in a band. If it is counted, then by HSE06's own states, at 0 and −1, (0/−1) lies 0.24 eV above the valence-band top. The energy of so spread a hole depends on the cell. At its one k-point, the perfect crystal's highest filled level lies 0.16 eV below the valence-band top, and the hole gains up to 0.13 eV by exchange with itself.", "The remaining notes are on the crystal's structure and ground state.", "At its size, the gap in r²SCAN is typically 20 to 40% too narrow, by our tests, and can be under half the real one."], "on_the_method": {"known_error": "Only two deep acceptors' levels were checked, which were 0.06 and 0.13 eV deeper than measured."}}, "run_times": {"this_property": ["Our DFT code, r²SCAN single point (10 atoms, 48 k-points): 5 s on 4 vCPUs (Intel Xeon 6975P-C).", "Our DFT code, HSE06 single point with band energies (10 atoms, 90 k-points, bands at 1 k-point): 37 s on 16 vCPUs (Intel Xeon).", "Our DFT code, r²SCAN single point with band energies (10 atoms, 96 k-points, bands at 4 k-points): 9 s on 4 vCPUs (Intel Xeon).", "Our DFT code, r²SCAN DFPT Γ-point phonons, permittivity and Born charges with their ground state (10 atoms, 120 k-points, further k-points of its own for the field's response): 48 s on 16 vCPUs (AMD EPYC).", "pydefect, finite-size charge corrections, 9 runs: 2 to 3 s each on 4 vCPUs (AMD EPYC), summing to 22 s.", "Its runs, timed or not, include those on the perfect crystal, and the semilocal search for the defect's structures."]}}